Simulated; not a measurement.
{"formula": "Ba4O3", "space_group": "P-43m", "property": "Raman spectrum", "method": {"name": "harmonic modes at Γ, from force constants by displacements in r²SCAN+rVV10, and Born charges and Raman tensors by perturbation theory in r²SCAN, with Placzek's formula for a powder's areas at 532 nm and 300 K, off resonance", "program": "The DFT code, with our own scripts for the modes, their symmetries and their areas", "known_error": "In our tests on 40 insulators, half of 110 measured Raman lines were met within 1.4%, and nine in ten within 7%."}, "notes": ["Strongest means of largest area. Widths aren't calculated, and a narrow line may stand taller.", "Only a few kinds of bond are examined in naming a mode's motion, so it may also stretch others.", "Stability away from Γ wasn't calculated."], "caution": "Some of these results are doubtful; see the notes after them.", "values": {"lines_allowed_by_symmetry": 5, "strongest_line_cm-1": null, "strongest_line_percent_of_area": null, "strongest_line_efficiency_1e-9_per_cm_per_sr": null, "total_efficiency_1e-9_per_cm_per_sr": null, "lines": [{"frequency_cm-1": 76, "symmetry": "T2", "area_percent_of_strongest": null, "kinetic_energy_and_motion": "Ba 96%"}, {"frequency_cm-1": 118, "symmetry": "A1", "area_percent_of_strongest": null, "kinetic_energy_and_motion": "Ba 100%"}, {"frequency_cm-1": 142, "symmetry": "E", "area_percent_of_strongest": null, "kinetic_energy_and_motion": "Ba 100%"}, {"frequency_cm-1": 246, "symmetry": "T2", "area_percent_of_strongest": null, "kinetic_energy_and_motion": "O 90%; stretches Ba–O"}, {"frequency_cm-1": 335, "symmetry": "T2", "area_percent_of_strongest": null, "kinetic_energy_and_motion": "O 98%; stretches Ba–O"}], "optical_modes_by_where_symmetry_allows_them": {"Raman": "A1 + E", "Raman and infrared": "3T2", "neither Raman nor infrared": "2T1"}, "mean_electronic_permittivity": 17.45}, "structure": {"cell": {"a": 6.029}, "sites": [["Ba", "4e", 0.2673, 0.2673, 0.2673], ["O", "3c", 0, 0.5, 0.5]], "relaxed_in": "r²SCAN+rVV10", "starting_structure": "a calculated one from the Alexandria database"}, "ground_state": {"method": "r²SCAN+rVV10", "program": "dft", "energy_above_hull_meV_per_atom": 123, "magnetic_order": "none"}, "notes_on_the_results": {"notes": ["In r²SCAN+rVV10 the least direct gap is only 0.54 eV, under our limit of 0.7 eV, below which a response of third order depends strongly on the gap, and may not be converged. So the lines' areas are unsettled, and nothing that rests on them counts as a value.", "By the unsettled areas, the line of largest area, at 118 cm⁻¹ and of symmetry A1, has an efficiency of 538951 × 10⁻⁹ per cm and steradian, and 47% of the area of all the transverse lines. Together, they have 1153689 × 10⁻⁹ per cm and steradian.", "The line at 76 cm⁻¹ is 73% as strong as the strongest, so the calculation's error could make them change places.", "In the vibration at 118 cm⁻¹, with the largest move of an atom taken as 0.1 Å, the first-order changes of length include +0.03 Å for Ba–O (2.56 Å long).", "With a least direct gap of only 0.54 eV in r²SCAN+rVV10, the Raman strengths are rough, and in our test a gap of 1.2 eV gave ZnO the wrong strongest line. They grow fast as a gap narrows, so any error in the gap shows in them, and a laser of 2.33 eV that is near the real gap, or above it, gives other strengths, by resonance.", "Polar modes are given at their transverse frequencies, with only the Raman area that is scattered within about 15 cm⁻¹ of those. Their longitudinal and oblique waves scatter at other frequencies, up to 351 cm⁻¹, and are left out of the lines, the total and the shares.", "The remaining notes are on the crystal's structure and ground state.", "Another structure of this formula, one from Alexandria in space group R-3m, lies 79 meV per atom below the crystal.", "In r²SCAN+rVV10, a gap as narrow as this crystal's is often half the real one, or less."]}, "run_times": {"this_property": ["r²SCAN+rVV10 finite-difference Γ-point phonons with their ground state (7 atoms, 256 k-points): 28 s on 16 vCPUs (AMD EPYC).", "r²SCAN DFPT permittivity and Born charges with their ground state (7 atoms, 256 k-points, 11×11×11 k-mesh for the density and further k-points of its own for the field's response): 38 s on 16 vCPUs (AMD EPYC).", "r²SCAN DFPT Raman tensors and χ⁽²⁾ with their ground state (7 atoms, 4×4×4 k-mesh, 11×11×11 k-mesh for the density and further k-points of its own for the field's response): 6.5 min on 16 vCPUs (AMD EPYC).", "Together these used 2.0 vCPU-hours."]}}